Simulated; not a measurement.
{"formula": "Sn2P2S6", "space_group": "C2/m", "property": "orbital make-up of the electronic states", "method": {"name": "r²SCAN+rVV10, with Löwdin's projections of the states", "program": "our DFT code", "known_error": "In our tests on 61 crystals, our DFT code and VASP agreed within 0.05 eV on a centre and 1 point on a share nine times in ten, but another choice of orbitals often changes a share by 10 to 60% of itself, and typically moves a centre by 0.1 eV, or by 0.3 for an early metal's d and 0.7 for a metal's p."}, "notes": ["Our DFT code projects the states on free atoms' orbitals, made orthogonal by Löwdin's method, and our own script averages over energy, so counts and shares are approximate.", "A shell's centre is the mean energy of the middle 80% of its filled states, over all its element's atoms, and its marks are the means around their 10% and 90% points. Its count includes its share of the bonds, so a formally empty shell has one too.", "Energies are from the valence-band top, and states are counted down to −17 eV. A shell may have gaps between its marks, so its centre is a mean and needn't be a level. Weight in a distant band can pull a mark far out, and the centre too.", "The shares of the highest filled and the lowest empty state are means over any states that are degenerate with them. Those within 0.3 eV can differ, since a flatter band nearby can outweigh that state.", "The rest of the states lies in shells that aren't named, such as most elements' outer s, or in no orbital, as between the atoms.", "These states are calculated without spin–orbit coupling, which would split Sn 5p.", "The remaining notes are on the crystal's structure and ground state.", "The gap in r²SCAN+rVV10 is typically 20 to 30% too narrow, by our tests."], "caution": "The crystal's structure or ground state is in some doubt; see the notes after the results.", "values": {"filled_shells": {"Sn 5s": {"electrons_per_atom": 1.9, "centre_eV": -5.59, "lower_mark_eV": -8.7, "upper_mark_eV": -0.7}, "Sn 5p": {"electrons_per_atom": 1.6, "centre_eV": null, "lower_mark_eV": null, "upper_mark_eV": -1.8}, "P 3p": {"electrons_per_atom": 2.9, "centre_eV": null, "lower_mark_eV": null, "upper_mark_eV": -3.6}, "S 3p": {"electrons_per_atom": 4.5, "centre_eV": -3.24, "lower_mark_eV": -7.0, "upper_mark_eV": -1.1}}, "shares_within_0.3_eV_of_the_valence_band_top_percent": {"S 3p": 68, "Sn 5s": 22, "Sn 5p": 6, "the rest": 3}, "shares_within_0.3_eV_of_the_conduction_band_bottom_percent": {"Sn 5p": 55, "S 3p": 20, "P 3p": 9, "Sn 5s": 1, "the rest": 16}, "shares_of_the_highest_filled_state_percent": {"S 3p": 67, "Sn 5s": 21, "Sn 5p": 7, "the rest": 4}, "shares_of_the_lowest_empty_state_percent": {"Sn 5p": 57, "S 3p": 16, "P 3p": 9, "Sn 5s": 1, "the rest": 17}}, "structure": {"cell": {"a": 6.133, "b": 12.763, "c": 6.839, "beta": 107.93}, "sites": [["Sn", "4g", 0, 0.158, 0], ["P", "4i", 0.4454, 0, 0.828], ["S", "4i", 0.2468, 0, 0.2398], ["S", "8j", 0.225, 0.3663, 0.2707]], "relaxed_in": "r²SCAN+rVV10", "starting_structure": "a calculated one from the Alexandria database"}, "ground_state": {"method": "r²SCAN+rVV10", "program": "our DFT code", "energy_above_hull_meV_per_atom": 76, "magnetic_order": "none"}, "notes_on_the_results": {"notes": ["Part of Sn 5p lies far down, among the s bands, which pull its lower mark down to −12.4 eV, and can pull its centre too, which comes out at −4.44 eV, so neither is given as a value.", "Part of P 3p lies far down, among the s bands, which pull its lower mark down to −13.9 eV, and can pull its centre too, which comes out at −7.92 eV, so neither is given as a value.", "The remaining notes are on the crystal's structure and ground state.", "The crystal lies 76 meV per atom above another structure of this formula, a measured one (COD 7222638) in space group Pc."]}, "run_times": {"this_property": ["Our DFT code, r²SCAN+rVV10 single point with density of states (10 atoms, 100 k-points, 1,089-point k-mesh for the density of states): 29 s on 16 vCPUs (AMD EPYC)."]}}